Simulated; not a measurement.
{"formula": "W2Ir3Ga", "space_group": "P4/mmm", "property": "orbital make-up of the electronic states", "method": {"name": "r²SCAN, with Löwdin's projections of the states", "program": "our DFT code", "known_error": "In our tests on 61 crystals, our DFT code and VASP agreed within 0.05 eV on a centre and 1 point on a share nine times in ten, but another choice of orbitals often changes a share by 10 to 60% of itself, and typically moves a centre by 0.1 eV, or by 0.3 for an early metal's d and 0.7 for a metal's p."}, "notes": ["Our DFT code projects the states on free atoms' orbitals, made orthogonal by Löwdin's method, and our own script averages over energy, so counts and shares are approximate.", "A shell's centre is the mean energy of the middle 80% of its filled states, over all its element's atoms, and its marks are the means around their 10% and 90% points. Its count includes its share of the bonds, so a formally empty shell has one too.", "Energies are from the Fermi level, and states are counted down to −12 eV, or −17 for W 5d, Ga 4s and Ga 4p. A shell may have gaps between its marks, so its centre is a mean and needn't be a level. Weight in a distant band can pull a mark far out, and the centre too.", "Densities of states are of both spins, and are converged to about 5%, except beside narrow peaks and in dips. Those at the Fermi level are averaged over about 0.1 eV, so beside a steep edge they take in its tail.", "The rest of the states lies in shells that aren't named, such as most elements' outer s, or in no orbital, as between the atoms. Most metals' empty p shells aren't projected on, so their neighbours' counts and shares take in part of that weight.", "These states are calculated without spin–orbit coupling, which would split Ir 5d and W 5d."], "structure": {"cell": {"a": 2.801, "c": 11.108}, "sites": [["W", "2g", 0, 0, 0.1739], ["Ir", "1c", 0.5, 0.5, 0], ["Ir", "2h", 0.5, 0.5, 0.3431], ["Ga", "1b", 0, 0, 0.5]], "relaxed_in": "r²SCAN", "starting_structure": "a calculated one from the Alexandria database"}, "values": {"filled_shells": {"W 5d": {"electrons_per_atom": 4.9, "centre_eV": -3.46, "lower_mark_eV": -6.4, "upper_mark_eV": -0.9}, "Ir 5d": {"electrons_per_atom": 7.9, "centre_eV": -3.74, "lower_mark_eV": -6.3, "upper_mark_eV": -1.4}, "Ga 4s": {"electrons_per_atom": 1.0, "centre_eV": -8.48, "lower_mark_eV": -11.6, "upper_mark_eV": -3.5}, "Ga 4p": {"electrons_per_atom": 2.3, "centre_eV": -5.38, "lower_mark_eV": -9.7, "upper_mark_eV": -1.7}}, "states_at_the_fermi_level_per_eV_per_atom": 0.31, "mean_states_per_eV_per_atom_in_ranges_from_the_fermi_level": {"−1.5 to 0 eV": 0.6, "−0.3 to 0 eV": 0.3, "0 to 0.3 eV": 0.33, "0 to 1.5 eV": 0.59}, "shares_at_the_fermi_level_percent": {"W 5d": 50, "Ir 5d": 36, "Ga 4p": 5, "the rest": 8}, "states_at_the_fermi_level_per_eV_per_atom_of_its_element": {"W 5d": 0.46, "Ir 5d": 0.22, "Ga 4s": 0.006, "Ga 4p": 0.097}}, "ground_state": {"method": "r²SCAN", "program": "our DFT code", "energy_above_hull_meV_per_atom": 12, "magnetic_order": "none"}, "notes_on_the_results": {"notes": ["Within 1.5 eV of the Fermi level the density of states, per eV and atom and averaged over about 0.1 eV, is highest (0.91) at −1.35 eV. Within 1.5 eV of the Fermi level it is lowest (0.29) at −0.05 eV."]}, "run_times": {"this_property": ["Our DFT code, r²SCAN single point with density of states (6 atoms, 676 k-points, 3,174-point k-mesh for the density of states): 37 s on 4 vCPUs (AMD EPYC)."]}}